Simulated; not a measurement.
{"material": "amorphous Al₀.₉Si₀.₁O₁.₅₅ on Ge", "family": "amorphous insulators on silicon, germanium and other cubic channels", "design": {"channel": "Ge", "host": "Al", "guest": "Si", "share": 0.1, "nitrogen": 0}, "what": "one periodic stack of amorphous Al₀.₉Si₀.₁O₁.₅₅ and Ge(001), with two interfaces", "formula": "Al54Ge88O109Si6", "method": "A stack is periodic, with two abrupt interfaces on Ge(001), and has no native oxide, interlayer, hydrogen or fixed charge. The insulator has just enough extra anions to take the electrons of the faces' cut bonds. The insulator was melted and quenched between the faces by the learned potential PET-MAD, with every mass set to 25 u, under restraints that keep the channel whole, its back bonds free of anions, the anions apart and the film unpolarised. Then r²SCAN relaxed it for up to about eight steps at one k-point, with the channel's inner planes held, and lined up the two sides by the potentials at their atoms. The insulator's edges are medians over 6 cells of the glass alone, which PET-MAD quenched and r²SCAN relaxed. They are from PBE0 with 1/ε∞ of exact exchange, in one snapshot of PET-MAD's zero-point and 300 K vibrations. The channel's edges are HSE06's at r²SCAN's lattice, with the valence edge raised as spin–orbit coupling raises r²SCAN's. The code is our DFT code, but for the channel's lattice and spin–orbit shift and the glass's ε∞, which are VASP's.", "check_against_measurements": {"summary": "This method failed its check, against internal photoemission from one group on 12 channels and photoemission from seven groups on silicon. Between channels, a change in the insulator's conduction edge over the channel's valence edge was 0.68 eV off (root mean square), where 0.5 was allowed and predicting no change gives 0.70. A change of insulator was 0.69 eV off for electrons, against 0.64, and 0.87 for holes, against 0.92. Without silica, both were about twice as far off as predicting no change. Against internal photoemission, the conduction edges of insulators other than silica lay 0.5 eV too low on silicon, on average, and 0.5 eV too high on germanium. Barriers for holes were 0.7 eV too high on average, and Al₂O₃'s and HfO₂'s on silicon 0.9 to 2.3 eV too high. Nine of the alloy channels weren't compared, SiGe among them. The channel's gap, which the barrier for electrons subtracts, is unchecked, as are the density, the permittivity and the bonds.", "properties": {}}, "caveats": ["The potential feels no long-range field, and it sets where the ions near the interface end up, and so the interface's dipole. Melting eight pairs again in r²SCAN moved their mean barriers by up to 0.7 eV, and the standard errors leave that out.", "A stack has a gap if r²SCAN gives it over 0.3 eV at its one k-point. The others are averaged in, and the mean is unsound if they are the majority.", "By our own rule, a cell is partly crystallised if its cations' strongest Bragg peak is over half a perfect crystal's. Glassy ones have 0.15 to 0.4 of it, and some lie between.", "The hybrid's gaps of these glasses can miss those of real films by about 2 eV either way. Silica's is 9.9 eV against a measured 8.9 (Afanas'ev and Stesmans, 2000)."], "against_photoemission": "This very pair wasn't compared. In the check's Al₂O₃ on Ge, the insulator's conduction edge over the channel's valence edge is 0.58 eV above one group's measured value, and the barrier for holes is 0.48 eV above what follows from that group's gap of the insulator. This design may miss by another amount.", "this_stack": {"electron_barrier_ev": 2.11, "hole_barrier_ev": 4.773, "r2scan_gap_at_one_k_point_ev": 0.689}, "mean_of_all_stacks": {"electron_barrier_ev": 2.883, "hole_barrier_ev": 3.999, "percent_with_a_gap": 90.0}, "partly_crystallised": false, "strongest_bragg_peak_of_the_cations": 0.175, "mean_atom_of_the_channel_faces": {"bonds_to_insulator_anions": 2.125, "bonds_to_insulator_cations": 0.062, "bonds_along_the_face": 0.0, "share_with_under_four_bonds": 0.0}, "largest_force_left_ev_angstrom": 0.068, "quench_ps": 14.4, "structure_from_learned_potential": {"lattice_angstrom": [[11.361, 0.0, 0.0], [0.0, 11.361, 0.0], [0.0, 0.0, 31.564]], "sites_fractional": [["Ge", 0.0476, 0.0608, 0.488], ["Ge", 0.237, 0.2436, 0.4421], ["Ge", 0.9803, 0.5061, 0.4514], ["Ge", 0.2696, 0.7807, 0.4394], ["Ge", 0.4655, 0.0001, 0.4463], ["Ge", 0.7842, 0.2856, 0.4566], ["Ge", 0.5352, 0.5303, 0.4519], ["Ge", 0.7281, 0.7541, 0.4513], ["Ge", 0.108, 0.3788, 0.405], ["Ge", 0.3678, 0.1315, 0.3976], ["Ge", 0.1087, 0.9011, 0.4088], ["Ge", 0.3827, 0.6241, 0.405], ["Ge", 0.6335, 0.3791, 0.4078], ["Ge", 0.8993, 0.1175, 0.4188], ["Ge", 0.6175, 0.8878, 0.406], ["Ge", 0.8745, 0.646, 0.406], ["Ge", 0.9945, 0.2448, 0.3617], ["Ge", 0.2451, 0.9971, 0.3584], ["Ge", 0.0076, 0.7597, 0.361], ["Ge", 0.248, 0.4991, 0.3621], ["Ge", 0.5062, 0.2561, 0.3606], ["Ge", 0.7573, 0.0073, 0.365], ["Ge", 0.503, 0.7532, 0.3599], ["Ge", 0.7557, 0.5062, 0.3616], ["Ge", 0.125, 0.125, 0.3149], ["Ge", 0.375, 0.375, 0.3149], ["Ge", 0.125, 0.625, 0.3149], ["Ge", 0.375, 0.875, 0.3149], ["Ge", 0.625, 0.125, 0.3149], ["Ge", 0.875, 0.375, 0.3149], ["Ge", 0.625, 0.625, 0.3149], ["Ge", 0.875, 0.875, 0.3149], ["Ge", 0.0, 0.0, 0.2699], ["Ge", 0.25, 0.25, 0.2699], ["Ge", 0.0, 0.5, 0.2699], ["Ge", 0.25, 0.75, 0.2699], ["Ge", 0.5, 0.0, 0.2699], ["Ge", 0.75, 0.25, 0.2699], ["Ge", 0.5, 0.5, 0.2699], ["Ge", 0.75, 0.75, 0.2699], ["Ge", 0.125, 0.375, 0.225], ["Ge", 0.375, 0.125, 0.225], ["Ge", 0.125, 0.875, 0.225], ["Ge", 0.375, 0.625, 0.225], ["Ge", 0.625, 0.375, 0.225], ["Ge", 0.875, 0.125, 0.225], ["Ge", 0.625, 0.875, 0.225], ["Ge", 0.875, 0.625, 0.225], ["Ge", 0.0, 0.25, 0.18], ["Ge", 0.25, 0.0, 0.18], ["Ge", 0.0, 0.75, 0.18], ["Ge", 0.25, 0.5, 0.18], ["Ge", 0.5, 0.25, 0.18], ["Ge", 0.75, 0.0, 0.18], ["Ge", 0.5, 0.75, 0.18], ["Ge", 0.75, 0.5, 0.18], ["Ge", 0.125, 0.125, 0.135], ["Ge", 0.375, 0.375, 0.135], ["Ge", 0.125, 0.625, 0.135], ["Ge", 0.375, 0.875, 0.135], ["Ge", 0.625, 0.125, 0.135], ["Ge", 0.875, 0.375, 0.135], ["Ge", 0.625, 0.625, 0.135], ["Ge", 0.875, 0.875, 0.135], ["Ge", 0.9984, 0.0002, 0.0897], ["Ge", 0.2554, 0.2458, 0.092], ["Ge", 0.0064, 0.494, 0.0902], ["Ge", 0.2516, 0.7521, 0.088], ["Ge", 0.5146, 0.9919, 0.0909], ["Ge", 0.7451, 0.2526, 0.0886], ["Ge", 0.5034, 0.5018, 0.0886], ["Ge", 0.7483, 0.7527, 0.0891], ["Ge", 0.137, 0.3685, 0.0463], ["Ge", 0.3936, 0.1265, 0.0532], ["Ge", 0.1343, 0.8901, 0.0442], ["Ge", 0.3907, 0.6371, 0.0429], ["Ge", 0.6247, 0.3795, 0.0417], ["Ge", 0.8649, 0.1184, 0.0461], ["Ge", 0.633, 0.8772, 0.039], ["Ge", 0.882, 0.6272, 0.0499], ["Ge", 0.001, 0.2376, 0.008], ["Ge", 0.2899, 0.0006, 0.0055], ["Ge", 0.0152, 0.7458, 0.0063], ["Ge", 0.259, 0.5074, 0.0044], ["Ge", 0.4813, 0.2592, 0.0016], ["Ge", 0.7796, 0.9797, 0.9916], ["Ge", 0.4838, 0.7839, 0.9916], ["Ge", 0.7415, 0.531, 0.0037], ["O", 0.5851, 0.2144, 0.6044], ["Al", 0.7144, 0.9721, 0.6916], ["Al", 0.6116, 0.7824, 0.6435], ["Al", 0.0699, 0.7417, 0.7047], ["O", 0.4992, 0.9899, 0.7948], ["O", 0.1257, 0.2809, 0.7772], ["Al", 0.0818, 0.3836, 0.8895], ["O", 0.6266, 0.4168, 0.6526], ["O", 0.8008, 0.8195, 0.5805], ["Al", 0.4882, 0.9033, 0.7489], ["O", 0.4867, 0.0622, 0.4963], ["O", 0.6414, 0.6344, 0.47], ["Al", 0.8114, 0.2898, 0.8658], ["Al", 0.1746, 0.6055, 0.5217], ["O", 0.9281, 0.9735, 0.7867], ["O", 0.9683, 0.155, 0.5208], ["O", 0.8363, 0.5692, 0.5486], ["Al", 0.3134, 0.3708, 0.9281], ["O", 0.1363, 0.3586, 0.6925], ["Si", 0.7293, 0.8904, 0.5418], ["O", 0.1804, 0.1358, 0.4774], ["O", 0.9181, 0.3347, 0.9037], ["O", 0.9908, 0.7168, 0.803], ["Si", 0.6381, 0.7358, 0.8027], ["O", 0.3072, 0.0953, 0.8454], ["Al", 0.7547, 0.4608, 0.7874], ["Al", 0.6542, 0.6716, 0.9306], ["Si", 0.2356, 0.9808, 0.8624], ["Al", 0.9972, 0.5861, 0.7724], ["Al", 0.2571, 0.9999, 0.7041], ["O", 0.7229, 0.1348, 0.7739], ["O", 0.043, 0.3715, 0.837], ["O", 0.7447, 0.4087, 0.8398], ["O", 0.7538, 0.7838, 0.9116], ["O", 0.8824, 0.663, 0.639], ["O", 0.709, 0.212, 0.8911], ["Al", 0.5679, 0.1297, 0.7803], ["O", 0.2836, 0.1464, 0.7198], ["O", 0.9456, 0.834, 0.7087], ["O", 0.3709, 0.3573, 0.9814], ["Si", 0.2371, 0.6337, 0.7736], ["O", 0.3637, 0.9012, 0.8705], ["O", 0.8405, 0.0537, 0.7091], ["O", 0.5364, 0.7527, 0.7637], ["Al", 0.9045, 0.8131, 0.9232], ["O", 0.1543, 0.0177, 0.9018], ["Al", 0.7856, 0.2183, 0.7283], ["O", 0.2233, 0.6867, 0.8204], ["Al", 0.4415, 0.4091, 0.7666], ["Al", 0.5587, 0.0654, 0.6268], ["O", 0.3419, 0.5747, 0.6903], ["Al", 0.4526, 0.0367, 0.8469], ["O", 0.6558, 0.6572, 0.6105], ["O", 0.1404, 0.6315, 0.9973], ["O", 0.3915, 0.3262, 0.5632], ["Al", 0.2699, 0.607, 0.8666], ["O", 0.3343, 0.3447, 0.636], ["Al", 0.8847, 0.8442, 0.8196], ["O", 0.5248, 0.7703, 0.9346], ["O", 0.7216, 0.3615, 0.7452], ["O", 0.156, 0.9037, 0.8313], ["O", 0.2299, 0.7279, 0.4921], ["O", 0.5124, 0.9052, 0.6328], ["O", 0.3554, 0.9015, 0.7231], ["O", 0.651, 0.6486, 0.9859], ["O", 0.7655, 0.0255, 0.5406], ["O", 0.6896, 0.4175, 0.5784], ["O", 0.2171, 0.462, 0.8653], ["O", 0.7066, 0.0454, 0.6426], ["Al", 0.2092, 0.2767, 0.7328], ["O", 0.8538, 0.4281, 0.4763], ["Al", 0.0973, 0.7677, 0.8461], ["Al", 0.4645, 0.6309, 0.7267], ["Al", 0.3546, 0.9204, 0.6144], ["O", 0.5514, 0.1741, 0.9642], ["O", 0.54, 0.4966, 0.7328], ["Al", 0.626, 0.1224, 0.921], ["Al", 0.8986, 0.8255, 0.6512], ["O", 0.78, 0.2465, 0.6719], ["O", 0.591, 0.7959, 0.8486], ["O", 0.8045, 0.5168, 0.9504], ["O", 0.2782, 0.5031, 0.5401], ["Al", 0.8011, 0.6667, 0.5872], ["O", 0.0297, 0.1474, 0.965], ["Al", 0.7788, 0.4371, 0.5315], ["Al", 0.6634, 0.4517, 0.7044], ["O", 0.5168, 0.6998, 0.6775], ["O", 0.7871, 0.9648, 0.8479], ["O", 0.4215, 0.3345, 0.8938], ["Al", 0.4634, 0.976, 0.5407], ["Al", 0.5992, 0.5123, 0.6084], ["Al", 0.9753, 0.31, 0.7896], ["O", 0.9959, 0.7131, 0.95], ["Si", 0.8867, 0.5652, 0.6788], ["O", 0.9128, 0.359, 0.9888], ["O", 0.4122, 0.6412, 0.8713], ["O", 0.4543, 0.1482, 0.66], ["O", 0.6239, 0.5599, 0.8979], ["Al", 0.428, 0.2318, 0.6068], ["O", 0.2755, 0.1126, 0.9685], ["Al", 0.2031, 0.841, 0.5314], ["Al", 0.4567, 0.7807, 0.8819], ["O", 0.342, 0.3608, 0.7198], ["Al", 0.3806, 0.3987, 0.5147], ["O", 0.8962, 0.8862, 0.9745], ["O", 0.5222, 0.4177, 0.8168], ["Al", 0.4169, 0.2201, 0.7053], ["Al", 0.1856, 0.3923, 0.8134], ["Al", 0.266, 0.4416, 0.6739], ["Al", 0.3967, 0.6475, 0.6459], ["Al", 0.7064, 0.2995, 0.6202], ["Si", 0.9099, 0.4245, 0.9438], ["Al", 0.6855, 0.9113, 0.8859], ["O", 0.3297, 0.8963, 0.5571], ["O", 0.9879, 0.6088, 0.7149], ["O", 0.1785, 0.2871, 0.9175], ["O", 0.1479, 0.7145, 0.5628], ["O", 0.7645, 0.5674, 0.7042], ["O", 0.3696, 0.8832, 0.4635], ["O", 0.935, 0.2629, 0.7356], ["Al", 0.1576, 0.1374, 0.9352], ["Al", 0.4369, 0.3033, 0.8419], ["Al", 0.3238, 0.4516, 0.5921], ["O", 0.0935, 0.9384, 0.5177], ["O", 0.2563, 0.5158, 0.9459], ["Al", 0.8286, 0.1604, 0.5433], ["O", 0.0329, 0.4908, 0.9286], ["Al", 0.9872, 0.3108, 0.6828], ["O", 0.3664, 0.8834, 0.9804], ["O", 0.5095, 0.4725, 0.5025], ["O", 0.6671, 0.5924, 0.806], ["Al", 0.1774, 0.6916, 0.6164], ["O", 0.888, 0.2124, 0.8238], ["O", 0.5622, 0.009, 0.8873], ["O", 0.4478, 0.5463, 0.6066], ["O", 0.8261, 0.2124, 0.5958], ["O", 0.959, 0.8196, 0.8708], ["O", 0.4302, 0.0663, 0.5882], ["O", 0.0067, 0.1768, 0.6538], ["O", 0.7421, 0.8328, 0.6687], ["O", 0.9082, 0.4652, 0.7812], ["O", 0.925, 0.4393, 0.6616], ["O", 0.7734, 0.8234, 0.4984], ["O", 0.7227, 0.0064, 0.9396], ["Al", 0.9592, 0.9732, 0.7325], ["O", 0.5194, 0.1779, 0.831], ["O", 0.7606, 0.7944, 0.7912], ["O", 0.1598, 0.689, 0.8933], ["Al", 0.8254, 0.0745, 0.8108], ["O", 0.0598, 0.5439, 0.4959], ["O", 0.7546, 0.2787, 0.5147], ["Al", 0.0787, 0.0369, 0.6528], ["O", 0.3677, 0.5805, 0.7695], ["O", 0.5873, 0.8856, 0.5489], ["O", 0.5107, 0.2424, 0.7476], ["Al", 0.6143, 0.4966, 0.8507], ["O", 0.9445, 0.972, 0.6356], ["O", 0.1857, 0.7219, 0.7388], ["O", 0.0805, 0.7629, 0.6505], ["O", 0.0987, 0.0052, 0.7095], ["O", 0.3141, 0.7655, 0.6269], ["Al", 0.8522, 0.1188, 0.6419], ["O", 0.3272, 0.3388, 0.47], ["O", 0.3293, 0.343, 0.8018], ["O", 0.5928, 0.9864, 0.7222], ["O", 0.1443, 0.52, 0.7769], ["O", 0.2337, 0.9954, 0.6455], ["Al", 0.1212, 0.6167, 0.9407], ["O", 0.2187, 0.5393, 0.6255]]}, "structure_after_r2scan": {"lattice_angstrom": [[11.361, 0.0, 0.0], [0.0, 11.361, 0.0], [0.0, 0.0, 31.564]], "sites_fractional": [["Ge", 0.0349, 0.0809, 0.488], ["Ge", 0.2369, 0.2497, 0.4426], ["Ge", 0.9797, 0.4965, 0.447], ["Ge", 0.2629, 0.7801, 0.4355], ["Ge", 0.46, 0.9954, 0.4456], ["Ge", 0.7796, 0.2805, 0.454], ["Ge", 0.5364, 0.5187, 0.4472], ["Ge", 0.7241, 0.7502, 0.4511], ["Ge", 0.1115, 0.3792, 0.4025], ["Ge", 0.3606, 0.128, 0.3985], ["Ge", 0.1033, 0.8994, 0.4057], ["Ge", 0.3782, 0.6208, 0.4052], ["Ge", 0.6337, 0.3696, 0.4038], ["Ge", 0.9, 0.1177, 0.4195], ["Ge", 0.6167, 0.8875, 0.4066], ["Ge", 0.8754, 0.6457, 0.4064], ["Ge", 0.9949, 0.2432, 0.3612], ["Ge", 0.2429, 0.9935, 0.3569], ["Ge", 0.0064, 0.7567, 0.359], ["Ge", 0.2493, 0.4985, 0.3602], ["Ge", 0.5, 0.2503, 0.3595], ["Ge", 0.7579, 0.0051, 0.3648], ["Ge", 0.5024, 0.7514, 0.3601], ["Ge", 0.7559, 0.5063, 0.361], ["Ge", 0.125, 0.125, 0.3149], ["Ge", 0.375, 0.375, 0.3149], ["Ge", 0.125, 0.625, 0.3149], ["Ge", 0.375, 0.875, 0.3149], ["Ge", 0.625, 0.125, 0.3149], ["Ge", 0.875, 0.375, 0.3149], ["Ge", 0.625, 0.625, 0.3149], ["Ge", 0.875, 0.875, 0.3149], ["Ge", 0.0, 0.0, 0.2699], ["Ge", 0.25, 0.25, 0.2699], ["Ge", 0.0, 0.5, 0.2699], ["Ge", 0.25, 0.75, 0.2699], ["Ge", 0.5, 0.0, 0.2699], ["Ge", 0.75, 0.25, 0.2699], ["Ge", 0.5, 0.5, 0.2699], ["Ge", 0.75, 0.75, 0.2699], ["Ge", 0.125, 0.375, 0.225], ["Ge", 0.375, 0.125, 0.225], ["Ge", 0.125, 0.875, 0.225], ["Ge", 0.375, 0.625, 0.225], ["Ge", 0.625, 0.375, 0.225], ["Ge", 0.875, 0.125, 0.225], ["Ge", 0.625, 0.875, 0.225], ["Ge", 0.875, 0.625, 0.225], ["Ge", 0.0, 0.25, 0.18], ["Ge", 0.25, 0.0, 0.18], ["Ge", 0.0, 0.75, 0.18], ["Ge", 0.25, 0.5, 0.18], ["Ge", 0.5, 0.25, 0.18], ["Ge", 0.75, 0.0, 0.18], ["Ge", 0.5, 0.75, 0.18], ["Ge", 0.75, 0.5, 0.18], ["Ge", 0.125, 0.125, 0.135], ["Ge", 0.375, 0.375, 0.135], ["Ge", 0.125, 0.625, 0.135], ["Ge", 0.375, 0.875, 0.135], ["Ge", 0.625, 0.125, 0.135], ["Ge", 0.875, 0.375, 0.135], ["Ge", 0.625, 0.625, 0.135], ["Ge", 0.875, 0.875, 0.135], ["Ge", 0.9959, 0.0001, 0.0893], ["Ge", 0.2509, 0.2488, 0.0919], ["Ge", 0.0035, 0.4945, 0.0899], ["Ge", 0.2479, 0.7528, 0.0877], ["Ge", 0.5107, 0.9947, 0.0907], ["Ge", 0.7421, 0.2522, 0.0887], ["Ge", 0.5005, 0.5031, 0.0881], ["Ge", 0.7459, 0.7523, 0.0892], ["Ge", 0.1285, 0.3658, 0.0444], ["Ge", 0.3832, 0.1239, 0.0528], ["Ge", 0.1256, 0.8862, 0.0422], ["Ge", 0.3806, 0.633, 0.0414], ["Ge", 0.6171, 0.3746, 0.041], ["Ge", 0.8572, 0.1147, 0.0454], ["Ge", 0.6237, 0.8726, 0.0388], ["Ge", 0.8748, 0.6235, 0.0487], ["Ge", 0.9879, 0.2378, 0.0069], ["Ge", 0.28, 0.9989, 0.0047], ["Ge", 0.0063, 0.7395, 0.0048], ["Ge", 0.2468, 0.5052, 0.0026], ["Ge", 0.4704, 0.2553, 0.0015], ["Ge", 0.7665, 0.9732, 0.991], ["Ge", 0.4719, 0.7805, 0.9916], ["Ge", 0.7308, 0.5274, 0.0039], ["O", 0.5509, 0.1972, 0.603], ["Al", 0.6753, 0.9585, 0.691], ["Al", 0.5676, 0.7681, 0.6432], ["Al", 0.0264, 0.7267, 0.6984], ["O", 0.4658, 0.9696, 0.7953], ["O", 0.0936, 0.2738, 0.7731], ["Al", 0.0629, 0.3745, 0.8869], ["O", 0.5874, 0.3994, 0.6546], ["O", 0.779, 0.8059, 0.5832], ["Al", 0.4537, 0.8854, 0.749], ["O", 0.4735, 0.0535, 0.4968], ["O", 0.6318, 0.6302, 0.4648], ["Al", 0.7862, 0.2782, 0.8655], ["Al", 0.1674, 0.6003, 0.5163], ["O", 0.8948, 0.9578, 0.7843], ["O", 0.95, 0.1632, 0.5234], ["O", 0.7666, 0.5553, 0.5426], ["Al", 0.2975, 0.3596, 0.9281], ["O", 0.1029, 0.3416, 0.6886], ["Si", 0.7129, 0.8865, 0.5435], ["O", 0.1692, 0.1615, 0.4824], ["O", 0.8932, 0.3284, 0.9024], ["O", 0.9593, 0.706, 0.8015], ["Si", 0.6076, 0.7202, 0.802], ["O", 0.2838, 0.0836, 0.8488], ["Al", 0.721, 0.4459, 0.7887], ["Al", 0.6353, 0.6548, 0.9304], ["Si", 0.2118, 0.9674, 0.8646], ["Al", 0.961, 0.5761, 0.7703], ["Al", 0.2189, 0.978, 0.7028], ["O", 0.6927, 0.1184, 0.7734], ["O", 0.0172, 0.3564, 0.8352], ["O", 0.7116, 0.3945, 0.8407], ["O", 0.7323, 0.7697, 0.9115], ["O", 0.839, 0.6431, 0.636], ["O", 0.6893, 0.1916, 0.8894], ["Al", 0.5377, 0.1053, 0.7781], ["O", 0.247, 0.1247, 0.7186], ["O", 0.9031, 0.8187, 0.7024], ["O", 0.3595, 0.3514, 0.9802], ["Si", 0.1977, 0.6297, 0.7693], ["O", 0.3387, 0.8857, 0.8713], ["O", 0.8036, 0.0381, 0.7073], ["O", 0.5083, 0.7378, 0.7626], ["Al", 0.8832, 0.8021, 0.9228], ["O", 0.1333, 0.0025, 0.9049], ["Al", 0.7521, 0.2035, 0.7282], ["O", 0.1896, 0.6823, 0.8166], ["Al", 0.4171, 0.3758, 0.7637], ["Al", 0.5221, 0.0503, 0.6249], ["O", 0.3005, 0.5527, 0.6881], ["Al", 0.4275, 0.0208, 0.8476], ["O", 0.6154, 0.6468, 0.6098], ["O", 0.1316, 0.6297, 0.9939], ["O", 0.3743, 0.3184, 0.5597], ["Al", 0.2439, 0.5996, 0.861], ["O", 0.2941, 0.3281, 0.6295], ["Al", 0.8536, 0.8297, 0.8185], ["O", 0.5046, 0.7549, 0.9339], ["O", 0.6871, 0.3466, 0.7464], ["O", 0.1302, 0.8974, 0.8321], ["O", 0.2107, 0.727, 0.487], ["O", 0.4713, 0.8921, 0.6324], ["O", 0.3217, 0.8844, 0.7225], ["O", 0.6344, 0.6398, 0.9861], ["O", 0.7588, 0.0183, 0.5405], ["O", 0.6396, 0.4015, 0.5811], ["O", 0.1895, 0.4562, 0.8597], ["O", 0.6686, 0.0299, 0.6416], ["Al", 0.1753, 0.2586, 0.729], ["O", 0.8554, 0.4139, 0.4647], ["Al", 0.0693, 0.7602, 0.8445], ["Al", 0.4268, 0.6131, 0.7254], ["Al", 0.3178, 0.9065, 0.6121], ["O", 0.5329, 0.1683, 0.9627], ["O", 0.5013, 0.4786, 0.7321], ["Al", 0.6047, 0.1077, 0.9208], ["Al", 0.8496, 0.8129, 0.6431], ["O", 0.739, 0.2297, 0.6721], ["O", 0.5653, 0.782, 0.8481], ["O", 0.7864, 0.5139, 0.9486], ["O", 0.2802, 0.5037, 0.5339], ["Al", 0.7576, 0.6497, 0.5841], ["O", 0.0109, 0.1485, 0.9631], ["Al", 0.685, 0.4311, 0.529], ["Al", 0.6282, 0.4348, 0.7056], ["O", 0.473, 0.6835, 0.6765], ["O", 0.7587, 0.9494, 0.8467], ["O", 0.4003, 0.3279, 0.891], ["Al", 0.4396, 0.9651, 0.5396], ["Al", 0.5614, 0.5002, 0.6127], ["Al", 0.9444, 0.2987, 0.7881], ["O", 0.9789, 0.7044, 0.9488], ["Si", 0.8462, 0.5498, 0.6769], ["O", 0.8988, 0.3589, 0.9875], ["O", 0.3875, 0.6285, 0.8669], ["O", 0.4176, 0.1332, 0.6576], ["O", 0.5956, 0.545, 0.8979], ["Al", 0.3948, 0.2182, 0.6036], ["O", 0.2583, 0.1106, 0.9678], ["Al", 0.178, 0.8372, 0.5264], ["Al", 0.4337, 0.7648, 0.8819], ["O", 0.3106, 0.3368, 0.7156], ["Al", 0.3881, 0.3961, 0.5126], ["O", 0.8814, 0.8806, 0.9726], ["O", 0.4929, 0.3975, 0.8143], ["Al", 0.3823, 0.1947, 0.7044], ["Al", 0.1562, 0.3837, 0.8092], ["Al", 0.2321, 0.4205, 0.6697], ["Al", 0.3512, 0.6312, 0.6446], ["Al", 0.6679, 0.2846, 0.6209], ["Si", 0.8908, 0.4201, 0.9419], ["Al", 0.6612, 0.8964, 0.8864], ["O", 0.3062, 0.8815, 0.5543], ["O", 0.9478, 0.5944, 0.7122], ["O", 0.1618, 0.279, 0.9147], ["O", 0.124, 0.7071, 0.5566], ["O", 0.7248, 0.5527, 0.7027], ["O", 0.3661, 0.8754, 0.4614], ["O", 0.9006, 0.251, 0.7342], ["Al", 0.1394, 0.1304, 0.9346], ["Al", 0.4054, 0.2839, 0.8399], ["Al", 0.2954, 0.4401, 0.5871], ["O", 0.0827, 0.9481, 0.5122], ["O", 0.2383, 0.5046, 0.9438], ["Al", 0.8066, 0.1628, 0.5426], ["O", 0.0146, 0.4828, 0.9258], ["Al", 0.952, 0.2967, 0.6815], ["O", 0.3608, 0.8855, 0.9789], ["O", 0.5354, 0.4515, 0.5026], ["O", 0.6321, 0.5762, 0.8061], ["Al", 0.1405, 0.6785, 0.6105], ["O", 0.8585, 0.2007, 0.8221], ["O", 0.5381, 0.9949, 0.8875], ["O", 0.4131, 0.5326, 0.6071], ["O", 0.7896, 0.2034, 0.5961], ["O", 0.9323, 0.8085, 0.8695], ["O", 0.3941, 0.0547, 0.5859], ["O", 0.9696, 0.1618, 0.6533], ["O", 0.6976, 0.8192, 0.6673], ["O", 0.8742, 0.4537, 0.7809], ["O", 0.8847, 0.4225, 0.6605], ["O", 0.7526, 0.8111, 0.5018], ["O", 0.7002, 0.9922, 0.9396], ["Al", 0.9197, 0.9524, 0.7296], ["O", 0.4908, 0.1602, 0.8287], ["O", 0.7312, 0.776, 0.7901], ["O", 0.1386, 0.6804, 0.8905], ["Al", 0.7965, 0.061, 0.8105], ["O", 0.055, 0.5259, 0.4938], ["O", 0.7305, 0.2801, 0.5111], ["Al", 0.0404, 0.0215, 0.6511], ["O", 0.3288, 0.5816, 0.7668], ["O", 0.5711, 0.8871, 0.5522], ["O", 0.4776, 0.2212, 0.7462], ["Al", 0.5763, 0.4796, 0.8511], ["O", 0.9055, 0.961, 0.6327], ["O", 0.1401, 0.7136, 0.7341], ["O", 0.0393, 0.7435, 0.644], ["O", 0.0606, 0.9848, 0.7073], ["O", 0.2752, 0.7521, 0.6246], ["Al", 0.8144, 0.1047, 0.6411], ["O", 0.344, 0.343, 0.4652], ["O", 0.2989, 0.325, 0.7989], ["O", 0.5558, 0.9785, 0.7234], ["O", 0.109, 0.5128, 0.7739], ["O", 0.196, 0.9787, 0.6438], ["Al", 0.104, 0.608, 0.9382], ["O", 0.1869, 0.5274, 0.6189]]}, "definitions": "The barrier for holes is the channel's valence edge less the insulator's, and that for electrons is the insulator's conduction edge less the channel's. By our own rule, the glass's valence edge passes over one filled level for every 20 anions, which in oxides usually puts it 0.2 to 0.7 eV under the highest, and with nitrogen can put it further. Its conduction edge passes over up to as many empty levels that are spread over fewer than ten atoms.", "run_times": ["r²SCAN and HSE06 on the channel's crystal in our DFT code (8 atoms): 44 s on 16 vCPUs (Intel Xeon).", "melt, quench and vibrations of the glass with PET-MAD, 6 runs (125 atoms): 2,697 to 4,099 s each on 4 vCPUs (AMD EPYC).", "r²SCAN relaxation of the glass in our DFT code, 6 runs (125 atoms): 99 to 333 s each on 16 vCPUs (AMD EPYC, Intel Xeon).", "levels of the glass in our DFT code, once with HSE06 and twice with dielectric-dependent PBE0, 6 runs (125 atoms): 133 to 356 s each on 16 vCPUs (AMD EPYC, Intel Xeon).", "melt and quench of the insulator on the channel with PET-MAD, 10 runs (257 atoms): 643 to 1,427 s each on 16 vCPUs (AMD EPYC, Intel Xeon).", "r²SCAN relaxation of the stack in our DFT code, 10 runs (257 atoms): 237 to 560 s each on 16 vCPUs (AMD EPYC, Intel Xeon)."]}